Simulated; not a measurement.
{"formula": "La4InSn3", "space_group": "Pmm2", "property": "Bader charges", "method": {"name": "r²SCAN, with Bader's analysis of the density", "program": "our DFT code", "known_error": "In our tests on over 100 crystals, our DFT code's and VASP's mean charges of an element differed by 0.01 e in the median, and by about 0.3 e at most, in perchlorates, where our DFT code's match a calculation with all the electrons."}, "notes": ["Sites are numbered by element in the order of the structure's list, and are given only where an element's atoms differ by 0.05 e or more.", "A Bader charge is not an oxidation state: in a salt it's usually smaller, and in an alloy it also counts how the atoms share the space.", "Our own script averages the atoms' charges, and gives any maximum of the density on a bond between two like atoms of a non-metal or metalloid to those atoms.", "Electrons between the atoms, as in an electride, count as an atom's unless the density has a maximum there.", "The values leave out spin–orbit coupling."], "caution": "The crystal's structure or ground state is in some doubt; see the notes after the results.", "values": {"mean_charges_e": {"La": 1.31, "In": -1.16, "Sn": -1.36}, "charges_of_unlike_sites_e": {"Sn1": -1.32, "Sn2": -1.45, "Sn3": -1.32}, "mean_basin_volumes_Å3": {"La": 27.3, "In": 35.9, "Sn": 38.3}}, "structure": {"cell": {"a": 4.488, "b": 4.795, "c": 12.076}, "sites": [["La", "1a", 0, 0, 0], ["La", "1b", 0, 0.5, 0.4996], ["La", "1c", 0.5, 0, 0.2773], ["La", "1d", 0.5, 0.5, 0.7774], ["In", "1a", 0, 0, 0.7181], ["Sn", "1b", 0, 0.5, 0.2236], ["Sn", "1c", 0.5, 0, 0.5591], ["Sn", "1d", 0.5, 0.5, 0.0549]], "relaxed_in": "r²SCAN", "starting_structure": "a calculated one from the Alexandria database"}, "ground_state": {"method": "r²SCAN", "program": "our DFT code", "energy_above_hull_meV_per_atom": 16, "magnetic_order": "antiferromagnetic", "kind_of_order_is_decided_in_this_method": false}, "notes_on_the_results": {"notes": ["The remaining notes are on the crystal's structure and ground state.", "The magnetic order is undecided, since the lowest states are too close to rank with confidence. DFT often gives a metal weak moments that the real one lacks, so this one's may not be real."]}, "run_times": {"this_property": ["Our DFT code, r²SCAN single point with Bader charges (16 atoms, 160 k-points, spin-polarised): 2.8 min on 16 vCPUs (AMD EPYC)."]}}